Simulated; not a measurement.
{"formula": "Ba2CuAg", "space_group": "Pmc2_1", "property": "plasma frequency and Fermi velocity", "method": {"name": "r²SCAN", "program": "The DFT code and BoltzTraP2 26.3.1", "known_error": "In our tests on 28 metals, its plasma frequencies missed the measured ones by 13% in the median and were mostly too high, most of all in the magnets Fe and FeSn, at 1.7 and 2.6 times the measured."}, "notes": ["BoltzTraP2 interpolated the bands from 2272 irreducible k-points. The sums over the Fermi surface are at 300 K, without spin–orbit coupling. The plasma frequency is Drude's, unscreened. All electrons are taken to have one mean free path λ, which isn't calculated. Correlations that make electrons heavier are left out."], "values": {"plasma_frequency_eV": 2.39, "rms_fermi_velocity_1e5_m_per_s": 3.43, "resistivity_times_mean_free_path_1e-16_ohm_m2": 31.6, "lowest_plasma_frequency_eV": 2.16, "highest_plasma_frequency_eV": 2.64, "resistivity_times_mean_free_path_along_best_axis_1e-16_ohm_m2": 27.1, "resistivity_times_mean_free_path_along_worst_axis_1e-16_ohm_m2": 35.7}, "structure": {"cell": {"a": 4.772, "b": 6.549, "c": 8.737}, "sites": [["Ba", "2a", 0, 0.1277, 0], ["Ba", "2b", 0.5, 0.3781, 0.3605], ["Cu", "2a", 0, 0.3435, 0.6493], ["Ag", "2b", 0.5, 0.1504, 0.708]], "relaxed_in": "r²SCAN", "starting_structure": "a calculated one from the Open Quantum Materials Database"}, "ground_state": {"method": "r²SCAN", "program": "dft", "energy_above_hull_meV_per_atom": 42, "magnetic_order": "none"}, "notes_on_the_results": {"notes": ["The plasma frequency is 2.64 eV along a, 2.35 along b and 2.16 along c, with a root mean square of 2.39. On their own k-mesh, these sums have 0.64 states per eV and atom at the Fermi level.", "The resistivity times λ is 27.1 × 10⁻¹⁶ Ω m² along a, 33.2 along b and 35.7 along c, with a harmonic mean of 31.6."]}, "run_times": {"this_property": ["r²SCAN single point with band energies (8 atoms, 168 k-points, bands at 60 k-points): 38 s on 4 vCPUs (AMD EPYC).", "r²SCAN single point with band energies, 9 runs (8 atoms, 168 k-points): from 21 s (bands at 320 k-points) to 54 s (bands at 1,136 k-points) on 16 vCPUs, summing to 4.7 min.", "BoltzTraP2, band interpolation and Boltzmann transport, 5 runs (8 atoms, 5 bands): from 2 s (60 irreducible k-points) to 28 s (2,272 irreducible k-points) on 4 vCPUs (AMD EPYC), summing to 40 s.", "Together these used 80 vCPU-minutes."]}}